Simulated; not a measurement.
{"series": "Binding of C₂H₇NO, to give Ag(I) with n × ethanolamine, at a net charge of +1", "what_changes": "the number of ligands, n", "about": "These values are gathered from the members' own records, and the series may have further members that aren't given here. A pair of members is compared in the methods that have both. The methods disagree on it if two put it in opposite orders, each by more than any stated margin, and it's otherwise too close to tell if one is within that margin. Signs are counted likewise. A percentage is null where the mean size is within the margin. Agreement between methods doesn't show that they're right.", "quantities": [{"quantity": "log₁₀ K of binding, with 12 outer waters", "methods_and_checks": ["Single points in def2-TZVPD and SMD water, with any CCSD(T) in a local approximation (DLPNO) and near its basis limit, on B3LYP-D4's structures and vibrations of the lowest forms that a learned potential proposed, at 25 °C. Any CCSD(T) has ωB97M-V's outer waters. All methods share their arrangements, which scatter by about 6 kJ/mol a solute, so small differences between members may be chance. Against 553 binding constants that were measured, or follow from measured constants, ωB97M-V's values with 12 outer waters were 2.5 powers of ten off on average (50% of their mean size), with a mean error of +1.8. The other methods' average misses were: PBE0-D3(BJ) 3.3, r²SCAN-D4 2.9, CCSD(T) 2.5 (on 131). Between like-charged cases that differ only in the ion or the ligand, the 2741 changes were off by 67% of their measured mean size, and 92% of the 1754 of a power of ten or more had the right sign. Within one oxidation state, the 2708 changes were off by 67% of their measured mean size, and 92% of the 1736 of a power of ten or more had the right sign. The check of ωB97M-V, whose marks were 2 powers of ten, 50% and 85%, was missed."], "members": [{"member": "n = 1", "note": "[Ag(H₂O)₄]⁺ + C₂H₇NO ⇌ [Ag(C₂H₇NO)(H₂O)]⁺ + 3 H₂O. Its record lists a doubt.", "ωB97M-V": 2.7, "PBE0-D3(BJ)": 4.2, "r²SCAN-D4": 3.9}, {"member": "n = 2", "note": "[Ag(C₂H₇NO)(H₂O)]⁺ + C₂H₇NO ⇌ [Ag(C₂H₇NO)₂]⁺ + H₂O.", "ωB97M-V": 3.9, "PBE0-D3(BJ)": 4.1, "r²SCAN-D4": 3.0}], "agreement": {"margin": 0.5, "all methods": {"on_each_member's_sign": {"agree": 2, "disagree": 0}, "on_each_pair's_order": {"agree": 0, "disagree": 1}}, "PBE0-D3(BJ) against ωB97M-V": {"on_each_member's_sign": {"agree": 2, "disagree": 0}, "on_each_pair's_order": {"agree": 0, "disagree": 0, "too_close_to_tell": 1}, "mean_difference": 0.85, "mean_absolute_difference_as_percent_of_the_mean_size": 25.8, "mean_absolute_difference_in_changes_between_members_as_percent_of_their_mean_size": 108.3}, "r²SCAN-D4 against ωB97M-V": {"on_each_member's_sign": {"agree": 2, "disagree": 0}, "on_each_pair's_order": {"agree": 0, "disagree": 1}, "mean_difference": 0.15, "mean_absolute_difference_as_percent_of_the_mean_size": 31.8, "mean_absolute_difference_in_changes_between_members_as_percent_of_their_mean_size": 175.0}}}, {"quantity": "log₁₀ K of binding, with no outer waters", "methods_and_checks": ["Single points in def2-TZVPD and SMD water, with any CCSD(T) in a local approximation (DLPNO) and near its basis limit, on B3LYP-D4's structures and vibrations of the lowest forms that a learned potential proposed, at 25 °C. Each species' form was chosen by ωB97M-V, allowing for outer waters, and so needn't be its lowest without them, or in another method. Against 553 binding constants that were measured, or follow from measured constants, ωB97M-V's values with no outer waters were 9.3 powers of ten off on average (185% of their mean size), with a mean error of +9.3. The other methods' average misses were: PBE0-D3(BJ) 10.0, r²SCAN-D4 10.1, LC-ωPBE-D3(BJ) 10.4, CCSD(T) 9.1 (on 188). Between like-charged cases that differ only in the ion or the ligand, the 2741 changes were off by 121% of their measured mean size, and 93% of the 1754 of a power of ten or more had the right sign. Within one oxidation state, the 2708 changes were off by 120% of their measured mean size, and 93% of the 1736 of a power of ten or more had the right sign. The check of ωB97M-V, whose marks were 2 powers of ten, 50% and 85%, was missed."], "members": [{"member": "n = 1", "note": "[Ag(H₂O)₅]⁺ + C₂H₇NO ⇌ [Ag(C₂H₇NO)(H₂O)]⁺ + 4 H₂O. Its record lists a doubt.", "ωB97M-V": 7.7, "PBE0-D3(BJ)": 9.4, "r²SCAN-D4": 8.3, "LC-ωPBE-D3(BJ)": 10.1, "CCSD(T)": 10.3}, {"member": "n = 2", "note": "[Ag(C₂H₇NO)(H₂O)]⁺ + C₂H₇NO ⇌ [Ag(C₂H₇NO)₂]⁺ + H₂O.", "ωB97M-V": 5.4, "PBE0-D3(BJ)": 6.8, "r²SCAN-D4": 7.1, "LC-ωPBE-D3(BJ)": 6.4, "CCSD(T)": 6.5}], "agreement": {"margin": 0.5, "all methods": {"on_each_member's_sign": {"agree": 2, "disagree": 0}, "on_each_pair's_order": {"agree": 1, "disagree": 0}}, "PBE0-D3(BJ) against ωB97M-V": {"on_each_member's_sign": {"agree": 2, "disagree": 0}, "on_each_pair's_order": {"agree": 1, "disagree": 0}, "mean_difference": 1.55, "mean_absolute_difference_as_percent_of_the_mean_size": 23.7, "mean_absolute_difference_in_changes_between_members_as_percent_of_their_mean_size": 13.0}, "r²SCAN-D4 against ωB97M-V": {"on_each_member's_sign": {"agree": 2, "disagree": 0}, "on_each_pair's_order": {"agree": 1, "disagree": 0}, "mean_difference": 1.15, "mean_absolute_difference_as_percent_of_the_mean_size": 17.6, "mean_absolute_difference_in_changes_between_members_as_percent_of_their_mean_size": 47.8}, "LC-ωPBE-D3(BJ) against ωB97M-V": {"on_each_member's_sign": {"agree": 2, "disagree": 0}, "on_each_pair's_order": {"agree": 1, "disagree": 0}, "mean_difference": 1.7, "mean_absolute_difference_as_percent_of_the_mean_size": 26.0, "mean_absolute_difference_in_changes_between_members_as_percent_of_their_mean_size": 60.9}, "CCSD(T) against ωB97M-V": {"on_each_member's_sign": {"agree": 2, "disagree": 0}, "on_each_pair's_order": {"agree": 1, "disagree": 0}, "mean_difference": 1.85, "mean_absolute_difference_as_percent_of_the_mean_size": 28.2, "mean_absolute_difference_in_changes_between_members_as_percent_of_their_mean_size": 65.2}}}, {"quantity": "the product's shortest bond from the centre to that ligand, in Å", "methods_and_checks": ["B3LYP-D4 in C-PCM water, with no outer waters. Each species' form was chosen by ωB97M-V, allowing for outer waters, and so needn't be its lowest without them, or in another method."], "members": [{"member": "n = 1", "note": "In [Ag(C₂H₇NO)(H₂O)]⁺.", "B3LYP-D4": 2.171}, {"member": "n = 2", "note": "In [Ag(C₂H₇NO)₂]⁺.", "B3LYP-D4": 2.154}]}]}